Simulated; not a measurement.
{"formula": "BaMnO3", "space_group": "P6_3/mmc", "property": "the electronic and static permittivities, Born charges and optical vibrations at Γ", "method": {"name": "the dielectric response, starting from the crystal as relaxed in B3LYP", "program": "our DFT code", "as_run": ["Our DFT code calculated the response to a field and the vibrations at Γ by perturbation theory in B3LYP, for the relaxed crystal, in its magnetic order and averaged over that order's domains. The force constants come from a coarser k-mesh than usual, on which soft polar vibrations come out too soft."], "in_general": "Perturbation theory gives the electronic permittivity and, except in most magnets, the Born charges. Where it can't take the ground state's functional, another stands in. Harmonic vibrations give the ions' part. Against measurements, r²SCAN's electronic permittivity was typically 5% off (HSE06's 2%), at worst 31% high or 66% low, and the top frequency 3%. Across 120 crystals, r²SCAN's static permittivity was typically 4% off below 20, and 21% above. Our DFT code gives the electrons' response and force constants. A repeat uses VASP. Our own scripts take slopes where runs give only forces or Berry phases, impose symmetry and sum rules, find the modes, and apply Gonze and Lee's formulas."}, "notes": ["Our DFT code calculated the response to a field and the vibrations at Γ by perturbation theory in B3LYP, for the relaxed crystal, in its magnetic order and averaged over that order's domains. The force constants come from a coarser k-mesh than usual, on which soft polar vibrations come out too soft."], "caution": "Some of these results are doubtful; see the notes after them.", "values": {"electronic_permittivity": null, "static_permittivity": null, "refractive_index": null, "birefringence": null, "lowest_optical_vibration_at_Γ_in_cm⁻¹": null, "highest_vibration_at_Γ_without_the_longitudinal_shift_in_cm⁻¹": null, "highest_vibration_at_Γ_with_the_longitudinal_shift_in_cm⁻¹": null}, "structure": {"cell": {"a": 5.79, "c": 4.872}, "sites": [["Ba", "2c", "1/3", "2/3", 0.25], ["Mn", "2a", 0, 0, 0], ["O", "6h", 0.854, 0.708, 0.25]], "relaxed_in": "B3LYP", "starting_structure": "a calculated one from the Materials Project"}, "notes_on_the_results": {"notes": ["This tool's values are printed only as calculated, and are too unsure to count as results. It has a soft vibration that may be polar, which may need a finer k-mesh than is used for a cell of this size.", "Electronic permittivity ε∞, with the ions held: 3.74 in the plane of a and b and 6.00 along c, with a mean of 4.49. Well below the gap and above the vibrations, the mean gives a refractive index of 2.120, and the birefringence is 0.515, with the higher index for a field along c.", "Born charges in e, as means over directions: Ba +2.95 (principal values +2.59, +3.13 and +3.13), Mn +3.55 (principal values +2.01, +2.01 and +6.63), O −2.17 (principal values −3.08, −2.18 and −1.25).", "The static permittivity is too unsure to count as a result. A polar vibration, at 38i cm⁻¹, is too near zero to tell whether the crystal would distort, since for such a vibration a real frequency under 57 cm⁻¹ can't be told from an imaginary one. From the electrons and the real vibrations alone, the static permittivity would be 14.5 in the plane of a and b and 20.8 along c, with a mean of 16.6.", "Optical vibrations at Γ, without the longitudinal shift, run from 38i to 671 cm⁻¹, and number 27. The lowest one's kinetic energy is 43% Ba, 30% O and 28% Mn, and the highest one's 100% O. With the field that a long polar wave brings, the highest frequency in any direction is 680 cm⁻¹, and that vibration's kinetic energy is 67% O and 33% Mn."], "on_the_method": {"caveats": ["This tool's values are printed only as calculated, and are too unsure to count as results. It has a soft vibration that may be polar, which may need a finer k-mesh than is used for a cell of this size.", "The static permittivity is too unsure to count as a result. A polar vibration, at 38i cm⁻¹, is too near zero to tell whether the crystal would distort, since for such a vibration a real frequency under 57 cm⁻¹ can't be told from an imaginary one."]}}, "run_times": {"this_calculation": ["Our DFT code, B3LYP DFPT Γ-point phonons with their ground state (20 atoms, 18 k-points, spin-polarised): 48 min on 32 vCPUs (AMD EPYC).", "Our DFT code, B3LYP single point (20 atoms, 18 k-points, spin-polarised): 16 s on 16 vCPUs (AMD EPYC).", "Our DFT code, B3LYP DFPT permittivity and Born charges with their ground state, 2 runs (20 atoms, spin-polarised): 5.8 min (18 k-points) and 50 min (64 k-points) on 32 vCPUs.", "Together these used 55 vCPU-hours."]}}